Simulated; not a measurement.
{"formula": "Zr6FeSb2", "space_group": "P-62m", "property": "vacancy", "of": {"defect": "Zr vacancy", "site": ["Zr", "3g", 0.7605, 0, 0.5], "charge": 0}, "method": {"name": "r²SCAN supercell, relaxed in a fixed cell", "program": "dft", "known_error": "In 25 pure metals the vacancy's energy was 0.3 eV from the measured one on average and up to 1.1 eV off; no alloy or metallic compound was checked, and of magnetic compounds only two oxides, whose O vacancies were 0.3 and 0.9 eV too high."}, "notes": ["It is in an antiferromagnetic supercell of 72 atoms that repeats every 10.7 Å.", "In the compound the chemical potential of Zr is at most its element's, and wherever it is lower, the vacancy costs less by as much.", "An element's sites are numbered in the order in which the structure lists them.", "The values leave out spin–orbit coupling.", "The remaining notes are on the crystal's structure and ground state.", "r²SCAN can give a metal moments that are too large, or that the real one lacks, and can choose the wrong order."], "structure": {"cell": {"a": 7.773, "c": 3.699}, "sites": [["Zr", "3f", 0.4039, 0, 0], ["Zr", "3g", 0.7605, 0, 0.5], ["Fe", "1a", 0, 0, 0], ["Sb", "2d", "1/3", "2/3", 0.5]], "relaxed_in": "r²SCAN", "starting_structure": "a calculated one from the Materials Project"}, "values": {"formation_energy_with_its_atom_put_in_its_element_eV": 2.71, "the_same_with_no_atom_moved_eV": 3.03, "element_as": "ω-Zr (space group P6/mmm, lower in r²SCAN than its usual form)", "change_of_net_moment_muB": 1.5}, "ground_state": {"method": "r²SCAN", "program": "dft", "energy_above_hull_meV_per_atom": 0, "magnetic_order": "antiferromagnetic"}, "notes_on_the_results": {"notes": ["Of the sites that DFT relaxed, the cheapest is Zr2.", "Relaxing moves the nearest atoms: 2 Fe by 0.24 Å inwards; 2 Sb by 0.07 Å inwards.", "A learned potential (PET-OMat) gave DFT its first guesses, and found no other low minimum by pushing the atoms around this vacancy. Also relaxed: another Zr2, 0.01 eV higher (its largest move is Fe's 0.27 Å); Zr1, 0.09 eV higher (its largest move is Zr's 0.15 Å); another Zr1, 0.11 eV higher (its largest move is Fe's 0.15 Å)."]}, "run_times": {"this_property": ["The learned potential PET-OMat, relaxations of a supercell with a vacancy (71 atoms, 4 defect positions): 51 s on 16 vCPUs (AMD EPYC).", "r²SCAN relaxation in a fixed cell, 5 runs (16 k-points, spin-polarised): from 3.4 min (71 atoms, 5 steps) to 6.8 min (71 atoms, 9 steps) on 16 vCPUs (AMD EPYC), summing to 22 min.", "r²SCAN single point, 10 runs (spin-polarised): from 19 s (18 atoms, 64 k-points) to 12 min (71 atoms, 108 k-points) on 16 vCPUs (AMD EPYC), summing to 48 min.", "Together these used 19 vCPU-hours.", "Its runs, timed or not, include those on the perfect crystal, but not any shared ones behind its element's energy."]}}